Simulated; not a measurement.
{"formula": "FePd5Au6", "space_group": "Immm", "property": "Mössbauer parameters", "of": {"nucleus": "197Au"}, "method": {"name": "r²SCAN", "program": "dft", "known_error": "Those of linear gold(I) were 11 to 38% too small, and those of square-planar gold(III) up to 1.9 mm/s off, most of all where the measured one is near zero. These runs use the DFT code's usual PAW data, as the ground state did."}, "notes": ["The hyperfine field rests on the calculated magnetic order, leaves out its orbital and dipolar parts, which can be as large, and isn't given as a value. It has hardly been tested at this nucleus, and may be several times off.", "Spin–orbit coupling is left out, which can move the gradients at and beside Au. In our tests it moved some heavy elements' by next to nothing, and Bi's in Bi₂Se₃ by over half.", "The gradients are those of the magnetic state, whose order, uneven filling of the orbitals or slight distortion can give a site a gradient or an asymmetry that the structure's symmetry forbids.", "Where the asymmetry is near 1, the signs and Vzz's axis say little.", "The remaining notes are on the crystal's structure and ground state.", "r²SCAN puts the magnetic metals Cr, Fe and Co too low in energy beside many of their compounds, so one that has been made can seem unstable, most of all where that element is among its competing phases.", "r²SCAN can give a metal moments that are too large, or that the real one lacks, and can choose the wrong order."], "values": {"sites": {"Au1": {"isomer_shift_mm_per_s": null, "quadrupole_splitting_mm_per_s": 0.56, "Vzz_1e21_V_per_m2": 4.72, "asymmetry": 0.86, "Vzz_axis": "along a", "contact_hyperfine_field_T": null}, "Au2": {"isomer_shift_mm_per_s": null, "quadrupole_splitting_mm_per_s": 0.65, "Vzz_1e21_V_per_m2": 6.17, "asymmetry": 0.02, "Vzz_axis": "along its bonds to Fe and Pd", "contact_hyperfine_field_T": null}}}, "structure": {"cell": {"a": 3.984, "b": 8.056, "c": 11.978}, "sites": [["Fe", "2a", 0, 0, 0], ["Pd", "2d", 0.5, 0, 0.5], ["Pd", "4i", 0, 0, 0.33], ["Pd", "4j", 0.5, 0, 0.1557], ["Au", "4h", 0, 0.246, 0.5], ["Au", "8l", 0, 0.2505, 0.1663]], "relaxed_in": "r²SCAN", "starting_structure": "a calculated one from the Alexandria database"}, "ground_state": {"method": "r²SCAN", "program": "dft", "energy_above_hull_meV_per_atom": 36, "magnetic_order": "ferromagnetic"}, "notes_on_the_results": {"notes": ["The parameters are for atoms at rest. Velocities are for the γ ray of 77.3 keV. The splitting has the sign of eQVzz, for the ground level's tabulated quadrupole moment Q of +547 mb (Stone, IAEA, INDC(NDS)-0833, 2021). A site's number counts its element's sites in the structure's order.", "At Au1 the isomer shift comes out as +0.91 mm/s.", "At Au1 the calculation gives a contact hyperfine field of −24.0 T, counted as positive along the crystal's net spin moment.", "At Au2 the isomer shift comes out as +0.66 mm/s.", "At Au2 the calculation gives a contact hyperfine field of −14.6 T, counted as positive along the crystal's net spin moment.", "By Löwdin's projections in the DFT code, Au1's d orbitals hold 9.71 electrons, and dxy + dx²−y² − (dxz + dyz)/2 − dz² is +0.01, with z along the axis of Vzz; Au2's d orbitals hold 9.72 electrons, and dxy + dx²−y² − (dxz + dyz)/2 − dz² is +0.01, with z along the axis of Vzz. These counts move charge from anions to cations, so they compare only between sites with like neighbours, and to about 0.03 electron. A positive imbalance makes Vzz more positive, but uneven p orbitals, which aren't counted, often outweigh it.", "The isomer shift is against a source in Pt, from the density at the nucleus by a straight line that is fitted to the measured shifts of 12 sites. It misses those by nearly a fifth of their range, so the shift isn't given as a value."]}, "run_times": {"this_property": ["r²SCAN single point with electric field gradients (12 atoms, 1,080 k-points, spin-polarised): 6.5 min on 16 vCPUs (Intel Xeon).", "r²SCAN single point with electric field gradients on a coarser k-mesh as a check (12 atoms, 432 k-points, spin-polarised): 74 s on 16 vCPUs (Intel Xeon).", "r²SCAN single point (12 atoms, 640 k-points, spin-polarised): 75 s on 16 vCPUs (AMD EPYC).", "Together these used 2.4 vCPU-hours."]}}